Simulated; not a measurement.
{"formula": "C12H24MgO2", "space_group": "P-1", "property": "surface energy and band edges", "of": {"face": "(0 0 1)", "termination": "H, with H2C at 0.34 Å beneath it as cut"}, "method": {"name": "r²SCAN+rVV10 on a slab, with HSE06 for the band edges that are marked so", "program": "dft", "known_error": "In our tests on ten faces, ionisation energies were on average 0.4 eV off in HSE06 and 0.8 in r²SCAN, and up to 1.1 and 1.7 too low (MgO), and seven faces' affinities 0.3 and 0.4 eV off on average, and up to 0.9 and 1.2; the surface energy is untested."}, "notes": ["The band edges given are the crystal's own.", "Broken C–C bonds may be left dangling, and a face that rebonds can have a far lower energy and other band edges.", "The surface stress is rough: in our test on one face of a metal, it went from 0.8 to 1.9 N/m with the mesh and the thickness.", "Layers, chains or molecules can stay where the learned potential left them, with forces under the limit, so the outer atoms' moves are unsure.", "The cut breaks 1.9 C–C (1.54 Å) bonds per nm², for the two new faces together.", "The slab is bare and stoichiometric. A learned potential (PET-OMat) chose its cut and starting positions, from which r²SCAN+rVV10 relaxed it, with its middle held. A reconstruction may have been missed.", "The remaining notes are on the crystal's structure and ground state.", "The gap in r²SCAN+rVV10 is typically 20 to 30% too narrow, by our tests."], "caution": "Some of these results are doubtful; see the notes after them.", "structure": {"cell": {"a": 7.225, "b": 7.734, "c": 11.6, "alpha": 86.19, "beta": 81.33, "gamma": 70.58}, "sites": [["Mg", "2i", 0.2162, 0.1607, 0.2326], ["H", "2i", 0.052, 0.571, 0.1449], ["H", "2i", -0.076, 0.9592, 0.3618], ["H", "2i", 0.0675, 0.3548, 0.6235], ["H", "2i", 0.0623, 0.9235, 0.0776], ["H", "2i", 0.1451, 0.2264, 0.8133], ["H", "2i", 0.137, 0.6109, 0.569], ["H", "2i", 0.136, 0.7007, 0.9055], ["H", "2i", 0.1895, 0.5609, 0.3261], ["H", "2i", 0.1811, 0.1942, 0.4641], ["H", "2i", 0.1737, 0.3251, 0.0128], ["H", "2i", 0.2825, 0.7506, 0.5903], ["H", "2i", 0.2661, 0.8257, 0.8092], ["H", "2i", 0.1581, 0.8535, 0.4112], ["H", "2i", 0.282, 0.7369, 0.0934], ["H", "2i", 0.3619, 0.2895, 0.4062], ["H", "2i", 0.312, -0.0024, 0.9578], ["H", "2i", 0.3921, 0.4189, 0.8553], ["H", "2i", 0.3497, 0.3541, 0.6696], ["H", "2i", 0.3975, 0.3182, 0.0541], ["H", "2i", 0.3883, 1.029, 0.6233], ["H", "2i", 0.4704, 0.1106, 0.8866], ["H", "2i", 0.5268, 0.4576, 0.6101], ["H", "2i", 0.4303, 0.8762, 0.4336], ["H", "2i", 0.537, 0.5577, 0.7982], ["C", "2i", 0.0118, 0.6999, 0.1906], ["C", "2i", 0.052, 0.6728, 0.3174], ["C", "2i", 0.0703, 0.8555, 0.3423], ["C", "2i", 0.1371, 0.8173, 0.1377], ["C", "2i", 0.2239, 0.6425, 0.6286], ["C", "2i", 0.222, 0.7021, 0.8199], ["C", "2i", 0.3144, 0.1696, 0.3986], ["C", "2i", 0.3005, 0.2341, 0.0534], ["C", "2i", 0.4007, 0.5289, 0.7931], ["C", "2i", 0.3881, 0.479, 0.6686], ["C", "2i", 0.4127, 0.07, 0.9746], ["C", "2i", 0.4736, -0.0013, 0.4383], ["O", "2i", 0.0932, 0.7092, 0.7345], ["O", "2i", 0.1719, 0.9066, 0.235]], "relaxed_in": "r²SCAN+rVV10", "starting_structure": "a measured one from the Crystallography Open Database", "slab": {"atoms": 156, "thickness_A": 22.9, "surface_cell": {"a": 7.23, "b": 7.73, "gamma": 70.6}}}, "values": {"surface_energy_J_per_m2": 0.58, "ionisation_energy_eV": 3.95, "electron_affinity_eV": 0.2, "ionisation_energy_hse06_eV": 4.46, "electron_affinity_hse06_eV": -0.21, "work_function_eV": 1.9, "gap_at_face_eV": 0.0, "tensile_surface_stress_averaged_over_directions_N_per_m": -0.2, "outer_atoms_move_out_from_slab_middle_A": {"H": 0.14}}, "ground_state": {"method": "r²SCAN+rVV10", "program": "dft", "energy_above_hull_meV_per_atom": 224, "magnetic_order": "none"}, "notes_on_the_results": {"notes": ["Relaxing moves H atoms by up to 1.2 Å, so the values are of a face that has rearranged, and may no longer end as it was cut.", "The face has states of its own at the Fermi level. Moments or a larger reconstruction could open a gap and lower the energy.", "HSE06 was run on a mesh that is coarse for a slab with no gap, so its band edges are less sure.", "Another cut of this face gives 0.21 J/m², as the mean of its two sides.", "The remaining notes are on the crystal's structure and ground state.", "The crystal's relaxation moved far from the starting structure.", "Its volume ends 8% smaller than in the measured structure from which it began. The calculation leaves out thermal and zero-point expansion."]}, "run_times": {"this_property": ["The learned potential PET-OMat, first guess at the structure, which DFT may not use (78 atoms): 47 s on 4 vCPUs (Intel Xeon).", "The learned potential PET-OMat, screening and relaxations of candidate slabs, 5 runs: from 9 s (at most 128 atoms) to 33 min (at most 200 atoms, 8 faces) on 16 vCPUs (Intel Xeon), summing to 58 min.", "r²SCAN+rVV10 relaxation in a fixed cell, 10 runs (cell with vacuum): from 18 s (78 atoms, 25 k-points, 2 steps) to 5.6 min (234 atoms, 15 k-points, 14 steps) on 16 vCPUs, summing to 18 min.", "r²SCAN+rVV10 single point, 17 runs: from 7 s (78 atoms, 9 k-points, cell with vacuum) to 11 min (234 atoms, 35 k-points, cell with vacuum) on 16 vCPUs, summing to 35 min.", "r²SCAN+rVV10 single point with band energies, 4 runs: from 4 s (78 atoms, 12 k-points, bands at 1 k-point) to 2.2 min (234 atoms, 6 k-points, bands at 17 k-points, cell with vacuum) on 16 vCPUs, summing to 4.4 min.", "HSE06 single point with band energies (78 atoms, 12 k-points, bands at 3 k-points): 36 s on 32 vCPUs (Intel Xeon).", "HSE06 single point, 4 runs (cell with vacuum): from 25 s (78 atoms, 4 k-points) to 8.1 min (156 atoms, 6 k-points) on 16 vCPUs, summing to 11 min.", "Together these used 34 vCPU-hours.", "These runs were for 4 cuts of its faces together."]}}